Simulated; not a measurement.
{"property": "formation energy and charge levels of a defect in a 2D semiconductor or insulator", "host": "monolayer SnSe₂ (1T)", "formula": "SnSe2", "defect": "an adatom of Se", "symbol": "Se_ad", "series": ["Adatoms on monolayer SnSe₂, with what is put in changing", "Monolayers with Se as an adatom, with the host changing"], "method": "Plane-wave PAW DFT in our DFT code, on a free-standing monolayer that repeats only in its plane, with no symmetry and no vibrations. r²SCAN+rVV10 made 97 rough relaxations in a cell of 36 sites at one k-point, from different sites, remade bonds, random moves and net spins, and from the lowest neutral shapes among 120 relaxations in the learned potential PET-MAD and in another. r²SCAN+rVV10 relaxed the lowest few at each charge in the main cell of 108 sites at Γ, and HSE06, which has no dispersion here, relaxed the lowest few of those, and each charge's shape at the next. r²SCAN+rVV10 also tried HSE06's lowest. rev-vdW-DF2 relaxed only r²SCAN+rVV10's lowest, or failing that HSE06's. Each of these three functionals has its own lattice, which is held. Forces were brought under 0.025 eV/Å. The charges from −2 to +2 were tried. The screened hybrid is a single point on HSE06's structure. It is r²SCAN with a share of exact exchange that follows the sheet's calculated screening, from 10% at short range to 100% at long range. Spin–orbit coupling is only in the values that name it, which are single points with any moment along the normal. Each listed charge's lowest state in the main cell was tested by our DFT code's search for lower electronic states. A charged cell is corrected to a lone defect by our own form of the dielectric-slab correction (after Komsa and others, Phys. Rev. X 4, 031044), with r²SCAN+rVV10's static polarisabilities and the far atoms' potentials.", "lab_check_and_known_error": "This kind missed its lab check for levels, sites and ionisation energies, and passed it for the type of doping. The levels were measured by tunnelling in Mo and W dichalcogenides on substrates, while these sheets are free, and are themselves uncertain by 0.1 to 0.35 eV. With spin–orbit shifts added, HSE06's one-electron levels missed 21 measured depths by 0.30 eV on average (14% of the gap, against a mark of 10%), mostly by being shallower, and ordered 87% of clearly different pairs rightly. Its charge transition levels missed 12 by 0.29 eV (15%), the screened hybrid's by 0.27 (14%), and both ordered only 55% rightly. HSE06 had the measured type of doping in 24 of 26 cases, and the site, shape or spin in 10 of 14, some of them measured on thicker crystals, and two hosts' ionisation energies missed by 3% on average. Before doubtful measurements were set aside those were 25 of 29, 10 of 15 and, for three hosts, 6%. No formation energy was checked against a measurement. In r²SCAN+rVV10, and mostly in Mo and W dichalcogenides, a cell about twice as large moved formation energies and levels by 0.02 eV on average (under 1% of the mean energy or gap), though a shallow carrier's can move by 0.2. In that functional VASP repeated 49 formation energies to 0.02 eV on average (0.7% of their mean size), and 99 levels to under 0.01 eV (0.3% of the gap). In 59 cases from across this kind, a search with three times the starts found an HSE06 state that was over 0.1 eV lower (4% of a typical gap) at 10 of 195 charges, by up to 0.85 eV, though at none in a Mo or W dichalcogenide.", "definitions": "A defect counts as named while its guests stay near their sites and no other atom leaves its own by most of a bond. Other defects of the same atoms, such as swaps, weren't searched in full. Charge transition levels are thermodynamic, between the lowest shapes and spins found at each charge, and include the weakly screened energy of charging a sheet in vacuum. Of the band gaps, only the screened hybrid's and G₀W₀'s have that energy too, so a level just beyond another method's edge (a negative depth) can be inside a free sheet's gap. The screened hybrid's depths can be a few tenths of an eV too large, as its gap is mostly wider than G₀W₀'s and lacks spin–orbit coupling. A substrate or a dielectric would narrow the gap, and make donors and acceptors shallower. A carrier spreads over the cell if its mean weight on the outer half of the atoms is over 60% of that on all. A charge that is only such a carrier isn't counted, and a method that doesn't hold a charge has no value for its levels. A defect that is positive at mid-gap acts as a donor, and one that is negative as an acceptor, while a neutral one may still be a deep trap. There two charges are given where a level lies within 0.1 eV, and a neutral defect's spread carrier counts as given up. The screening length is 2π times the in-plane polarisability. One-electron levels are Kohn–Sham eigenvalues above that method's valence band, aligned by the far atoms with no charge correction. They're among the ten bands on either side of the last filled one, less those that spread over the cell. Without spin or spin–orbit coupling each holds two electrons. HSE06's solid reservoirs have r²SCAN+rVV10's cells, which are scaled to its own minimum unless they hold layers, chains or molecules. In a limit that is rich in one of the host's elements, the monolayer sets the other's, and no further compound is considered. A method in which the monolayer is unstable against its elements has no such limits. Heights count from the bent sheet, and nearest atoms are in Å from the defect's middle, with z along the normal. Moments are Hirshfeld's. A small v is a vacancy.", "notes": ["At the charge -1, r²SCAN+rVV10 didn't hold a further electron at the defect.", "At the charge -2, r²SCAN+rVV10 didn't hold a further electron at the defect."], "host_values": {"lattice_constants_Å": {"HSE06": [3.823], "r²SCAN+rVV10": [3.815], "rev-vdW-DF2": [3.848]}, "bonds_in_HSE06_Å": {"Sn–Se": [2.7]}, "band_gap_eV": {"HSE06": 1.52, "screened hybrid": 2.36, "r²SCAN+rVV10": 1.1, "rev-vdW-DF2": 0.71, "r²SCAN+rVV10 with spin–orbit coupling": 1.08, "G₀W₀ from r²SCAN, on HSE06's structure": 2.19}, "valence_band_from_the_vacuum_eV": {"HSE06": -6.58, "screened hybrid": -7.05, "r²SCAN+rVV10": -6.34, "rev-vdW-DF2": -6.17, "r²SCAN+rVV10 with spin–orbit coupling": -6.29}, "static_screening_length_in_r²SCAN+rVV10_Å": 57.8, "carriers_trapped_by_the_perfect_sheet": {"about": "In the same cells and methods, the sheet with no defect was searched for a pair of holes or of electrons that traps itself, from joined atoms and broken bonds, and in HSE06 for a single carrier, from a few distortions. A positive depth means that they are lower trapped than in the band, and a negative one that the state is metastable. No barrier to trapping was calculated, and none of this was checked against a measurement.", "states": [{"carriers": "two holes", "structure_in_HSE06": "Of the host's atoms, these have drawn together: Se–Se from 3.82 to 2.39 Å. Of the host's atoms, these have drawn apart: Se–Sn from 2.70 to 3.85 Å (×2). The sheet bends by 0.2 Å across the cell.", "transition": "(+2/0)", "above_the_valence_band_eV": {"HSE06": -0.08, "screened hybrid": 0.24, "r²SCAN+rVV10": -0.44}}]}, "formation_energy_eV_per_formula_unit": {"HSE06": -1.22, "r²SCAN+rVV10": -1.11, "rev-vdW-DF2": -0.81}}, "formation_energy_when_neutral_eV": {"from solid Se (P3_121)": {"HSE06": 0.83, "r²SCAN+rVV10": 0.9, "rev-vdW-DF2": 0.67}, "Sn-rich": {"HSE06": 1.44, "r²SCAN+rVV10": 1.46, "rev-vdW-DF2": 1.07}, "Se-rich": {"HSE06": 0.83, "r²SCAN+rVV10": 0.9, "rev-vdW-DF2": 0.67}}, "energy_released_as_the_free_neutral_atom_joins_the_sheet_eV": {"HSE06": 1.54, "r²SCAN+rVV10": 1.8, "rev-vdW-DF2": 2.15}, "charge_with_the_Fermi_level_at_mid_gap": {"HSE06": "0", "screened hybrid": "0", "r²SCAN+rVV10": "0", "rev-vdW-DF2": "0"}, "charges_stable_within_the_gap": {"HSE06": [2, 0], "screened hybrid": [2, 0]}, "charge_transition_levels": [{"transition": "(+2/+1)", "from_the_vacuum_eV": {"HSE06": -6.1, "screened hybrid": -6.21, "r²SCAN+rVV10": -6.27, "rev-vdW-DF2": -6.38, "r²SCAN+rVV10 with spin–orbit coupling": -6.26}, "above_the_valence_band_eV": {"HSE06": 0.48, "screened hybrid": 0.83, "r²SCAN+rVV10": 0.07, "rev-vdW-DF2": -0.21, "r²SCAN+rVV10 with spin–orbit coupling": 0.04}, "below_the_conduction_band_eV": {"HSE06": 1.04, "screened hybrid": 1.53, "r²SCAN+rVV10": 1.04, "rev-vdW-DF2": 0.92, "r²SCAN+rVV10 with spin–orbit coupling": 1.04}, "notes_on_the_results": {"caution": ["In HSE06 the charge +1 is never the lowest (negative U)."]}}, {"transition": "(+1/0)", "from_the_vacuum_eV": {"HSE06": -6.19, "screened hybrid": -6.3, "r²SCAN+rVV10": -6.2, "rev-vdW-DF2": -6.07, "r²SCAN+rVV10 with spin–orbit coupling": -6.19}, "above_the_valence_band_eV": {"HSE06": 0.39, "screened hybrid": 0.75, "r²SCAN+rVV10": 0.13, "rev-vdW-DF2": 0.1, "r²SCAN+rVV10 with spin–orbit coupling": 0.1}, "below_the_conduction_band_eV": {"HSE06": 1.13, "screened hybrid": 1.61, "r²SCAN+rVV10": 0.97, "rev-vdW-DF2": 0.61, "r²SCAN+rVV10 with spin–orbit coupling": 0.97}, "notes_on_the_results": {"caution": ["In HSE06 the charge +1 is never the lowest (negative U)."]}}, {"transition": "(+2/0)", "from_the_vacuum_eV": {"HSE06": -6.14, "screened hybrid": -6.26, "r²SCAN+rVV10": -6.23, "rev-vdW-DF2": -6.23, "r²SCAN+rVV10 with spin–orbit coupling": -6.23}, "above_the_valence_band_eV": {"HSE06": 0.43, "screened hybrid": 0.79, "r²SCAN+rVV10": 0.1, "rev-vdW-DF2": -0.05, "r²SCAN+rVV10 with spin–orbit coupling": 0.07}, "below_the_conduction_band_eV": {"HSE06": 1.09, "screened hybrid": 1.57, "r²SCAN+rVV10": 1.0, "rev-vdW-DF2": 0.77, "r²SCAN+rVV10 with spin–orbit coupling": 1.01}}], "agreement_of_the_methods": "HSE06, r²SCAN+rVV10 and rev-vdW-DF2 agree on the sign of the formation energy from the elements, and span 0.23 eV, or 26% of the largest. HSE06, screened hybrid, r²SCAN+rVV10 and rev-vdW-DF2 agree on its charge at mid-gap. From the vacuum, the 4 functionals' (+2/+1) levels span 0.28 eV, or 18% of HSE06's gap. From the vacuum, the 4 functionals' (+1/0) levels span 0.23 eV, or 15% of HSE06's gap. From the vacuum, the 4 functionals' (+2/0) levels span 0.12 eV, or 8% of HSE06's gap.", "states": [{"charge": 2, "method": "HSE06", "net_spin_μB": 0, "structure": "One Se lies 1.62 Å beyond the sheet's outer plane of atoms, bridging two atoms, with 2 Se at 2.33 Å. Of the host's atoms, these have drawn apart: Se–Sn from 2.70 to 3.36 Å (×2). The sheet bends by 0.2 Å across the cell.", "Bader_charges_e": ["Se +0.14"], "one_electron_levels_in_the_gap_eV": {"HSE06": [], "r²SCAN+rVV10 with spin–orbit coupling": ["0.94 (×2): empty"]}, "charge_correction_eV": 2.28, "nearest_atoms": ["Se 0.00 0.00 3.29", "Se -1.08 1.48 1.86", "Se 0.74 -1.68 1.85", "Se 2.80 1.62 1.85", "Sn -1.23 -0.71 -0.11", "Se -3.05 -1.76 1.48", "Sn 0.85 2.69 0.35", "Sn 2.75 -0.60 0.34"]}, {"charge": 1, "method": "HSE06", "net_spin_μB": 1, "structure": "One Se lies 1.59 Å beyond the sheet's outer plane of atoms, bridging two atoms, with 2 Se at 2.30 and 2.43 Å. Of the host's atoms, these have drawn apart: Se–Sn from 2.70 to 3.31 Å.", "largest_moments_μB": ["Se 0.15", "Se 0.13", "Sn 0.12", "Se 0.08", "Se 0.07", "Sn 0.06", "Se 0.06"], "Bader_charges_e": ["Se +0.06"], "one_electron_levels_in_the_gap_eV": {"HSE06": ["0.02: up, filled, 92% on Se, 8% on Sn", "0.91: up, filled, 76% on Se, 24% on Sn", "0.05: down, filled, 92% on Se, 8% on Sn", "1.36: down, empty, 71% on Se, 29% on Sn"], "r²SCAN+rVV10 with spin–orbit coupling": ["0.03: filled", "0.67: filled", "0.88: empty"]}, "charge_correction_eV": 0.58, "nearest_atoms": ["Se 0.00 0.00 3.20", "Se 0.70 -1.66 1.76", "Se -1.18 1.52 1.71", "Se 2.70 1.64 1.70", "Sn -1.29 -0.69 -0.11", "Se -3.13 -1.81 1.51", "Sn 2.68 -0.58 0.20", "Sn 0.76 2.70 0.13"], "next_states_found": [{"higher_by_eV": {"HSE06": 0.15}, "net_spin_μB": 1, "structure": "One Se lies 0.53 Å outwards and 0.98 Å sideways from a site of Se, with 1 Se at 2.24 Å and 2 Sn at 2.90 and 2.92 Å. From it, that site's other neighbours are 1 Sn at 3.92 Å. One Se lies 0.98 Å outwards and 1.21 Å sideways from a site of Se, with 1 Se at 2.24 Å and 1 Sn at 2.69 Å. The sheet bends by 0.2 Å across the cell."}]}, {"charge": 0, "method": "HSE06", "net_spin_μB": 0, "structure": "One Se lies 1.00 Å beyond the sheet's outer plane of atoms, with 1 Se at 2.26 Å and 1 Sn at 2.64 Å. Of the host's atoms, these have drawn apart: Se–Sn from 2.70 to 3.79 Å. The sheet bends by 0.3 Å across the cell.", "Bader_charges_e": ["Se -0.26"], "one_electron_levels_in_the_gap_eV": {"HSE06": ["0.24: filled, 89% on Se, 11% on Sn"], "r²SCAN+rVV10 with spin–orbit coupling": ["0.20 (×2): filled"]}, "nearest_atoms": ["Se 0.00 0.00 2.86", "Se 0.02 2.15 2.17", "Sn 0.02 -1.27 0.55", "Se -2.03 -2.46 1.87", "Se 2.07 -2.45 1.87", "Sn -1.95 2.41 0.30", "Sn 2.00 2.41 0.29", "Se -3.83 1.22 1.85", "Se 3.87 1.22 1.85"], "next_states_found": [{"higher_by_eV": {"HSE06": 0.28}, "net_spin_μB": 0, "structure": "One Se lies 2.11 Å beyond the sheet's outer plane of atoms, in line with a site of Se along the normal, with 1 Se at 2.22 Å."}]}], "lowest_neutral_shapes_of_the_search": [{"method": "r²SCAN+rVV10, roughly, in the small cell", "above_the_lowest_eV": 0.0, "net_spin_μB": 0, "structure": "One Se lies 2.12 Å beyond the sheet's outer plane of atoms, in line with a site of Se along the normal, with 1 Se at 2.22 Å."}, {"method": "r²SCAN+rVV10, roughly, in the small cell", "above_the_lowest_eV": 0.01, "net_spin_μB": 0, "structure": "One Se lies 0.99 Å beyond the sheet's outer plane of atoms, with 1 Se at 2.28 Å and 1 Sn at 2.64 Å. Of the host's atoms, these have drawn apart: Se–Sn from 2.71 to 3.77 Å."}, {"method": "r²SCAN+rVV10, roughly, in the small cell", "above_the_lowest_eV": 0.16, "net_spin_μB": 0, "structure": "One Se lies 0.63 Å beyond the sheet's outer plane of atoms, in a hollow, with 2 Se at 2.49 and 2.60 Å and 1 Sn at 2.58 Å. Of the host's atoms, these have drawn apart: Se–Sn from 2.71 to 3.45 Å and Se–Sn from 2.71 to 3.57 Å."}], "run_times": ["r²SCAN+rVV10 single point in our DFT code (36 atoms): 18 s on 4 vCPUs (AMD EPYC).", "r²SCAN+rVV10 rough relaxations of the search, up to eight in turn, in our DFT code, 18 runs (37 atoms): 131 to 1,993 s each on 4 vCPUs (AMD EPYC, Intel Xeon).", "relaxations with a learned potential, and not DFT (37 atoms): 9 s on one shared H100.", "relaxations with the learned potential PET-MAD, and not DFT (37 atoms): 82 s on 16 vCPUs (AMD EPYC).", "r²SCAN+rVV10 single point in our DFT code, 5 runs (108 to 109 atoms): 45 to 124 s each on 16 vCPUs (AMD EPYC).", "r²SCAN+rVV10 relaxation in our DFT code, 15 runs (109 atoms): 127 to 861 s each on 16 vCPUs (AMD EPYC, AMD EPYC 9755, Intel Xeon).", "HSE06 single point in our DFT code (108 atoms): 14 s on one H200.", "HSE06 relaxation in our DFT code, 11 runs (109 atoms): 14 to 34 s each on one H200.", "HSE06 search for a lower electronic state in our DFT code, 3 runs (109 atoms): 34 to 45 s each on one H200.", "r²SCAN+rVV10 search for a lower electronic state in our DFT code, 3 runs (109 atoms): 224 to 329 s each on 16 vCPUs (AMD EPYC, Intel Xeon).", "screened hybrid single point in our DFT code (108 atoms): 36 s on one H200.", "screened hybrid single point with a search for a lower electronic state in our DFT code, 3 runs (109 atoms): 53 to 110 s each on one H200.", "rev-vdW-DF2 single point in our DFT code (108 atoms): 47 s on 16 vCPUs (AMD EPYC).", "rev-vdW-DF2 relaxation with a search for a lower electronic state in our DFT code, 3 runs (109 atoms): 130 to 471 s each on 16 vCPUs (AMD EPYC).", "r²SCAN+rVV10 spin–orbit single point in our DFT code (108 atoms): 14 s on one H200.", "r²SCAN+rVV10 spin–orbit single point with a search for a lower electronic state in our DFT code, 3 runs (109 atoms): 12 to 37 s each on one H200."]}